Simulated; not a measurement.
{"formula": "ZrSi2", "space_group": "Fddd", "property": "electric field gradients and quadrupole couplings", "method": {"name": "r²SCAN", "program": "dft", "known_error": "In our tests on 74 crystals, 83 quadrupole couplings of various elements lay typically 10% from the measured ones, and within 25% four times in five, though small ones can be far off."}, "notes": ["The gradients are for atoms at rest. Vzz is the tensor's principal value of largest size. A coupling is the size of eQVzz/h, for the isotope's tabulated quadrupole moment Q (Stone, IAEA, INDC(NDS)-0833, 2021)."], "caution": "Some of these results are doubtful; see the notes after them.", "values": {"sites": {"Zr": {"Vzz_1e21_V_per_m2": 2.96, "asymmetry": 0.42, "Vzz_axis": "along b (towards a neighbouring Si)", "isotope": "91Zr", "quadrupole_coupling_size_MHz": 12.6, "highest_NQR_line_MHz": 3.66}, "Si": {"Vzz_1e21_V_per_m2": -4.04, "asymmetry": 0.24}}}, "structure": {"origin_choice": 2, "cell": {"a": 5.105, "b": 8.697, "c": 8.968}, "sites": [["Zr", "8a", 0.125, 0.125, 0.125], ["Si", "16f", 0.125, 0.4723, 0.125]], "relaxed_in": "r²SCAN", "starting_structure": "a calculated one from the Alexandria database"}, "ground_state": {"method": "r²SCAN", "program": "dft", "energy_above_hull_meV_per_atom": 131, "magnetic_order": "none"}, "notes_on_the_results": {"notes": ["At Si, a coarser mesh of k-points may change the gradient by up to a quarter, or by 0.04 × 10²¹ V/m² where it is small.", "The remaining notes are on the crystal's structure and ground state.", "The crystal lies 131 meV per atom above another structure of this formula, a measured one (COD 1532424) in space group Cmcm."]}, "run_times": {"this_property": ["r²SCAN single point with electric field gradients, 2 runs (6 atoms): 6 s (2,000 k-points) and 9 s (16×16×16 k-mesh) on 16 vCPUs (AMD EPYC)."]}}